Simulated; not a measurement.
{"formula": "MgSn2Te3", "space_group": "Fddd", "property": "band gap", "method": {"name": "HSE06, without phonons or spin–orbit coupling, but for the values that name the coupling", "program": "dft", "known_error": "In our tests on 27 semiconductors to which it gave under 1 eV, HSE06 missed the measured gap by 0.2 eV on average."}, "notes": ["HSE06's band edges were sought on its k-mesh, at points where the ground state's bands lie at or near their edges, and where its own levels pointed to a narrower gap. So a place that symmetry doesn't fix is usually taken from those bands, and is only rough.", "The change that spin–orbit coupling makes to the gap is from HSE06 made self-consistent with it.", "In our tests on 16 gaps under 4 eV, HSE06 with the coupling was 0.2 eV narrower than measured on average, and it can be 1 eV narrower in an ionic crystal.", "Coordinates of k are in the reciprocal axes of the conventional cell."], "values": {"band_gap_eV": 0.7, "gap_type": "indirect", "valence_top_at": "near k = (0.63, 0.24, 0)", "conduction_bottom_at": "near k = (0, 0.5, 0)", "least_direct_gap_eV": 0.84, "least_direct_gap_at": "near k = (0.31, 0.5, 1)", "band_gap_with_spin_orbit_eV": 0.64, "least_direct_gap_with_spin_orbit_eV": 0.78}, "structure": {"origin_choice": 2, "cell": {"a": 8.781, "b": 12.455, "c": 26.364}, "sites": [["Mg", "16g", 0.125, 0.125, 0.0416], ["Sn", "16g", 0.125, 0.125, 0.3751], ["Sn", "16g", 0.125, 0.125, 0.5424], ["Te", "16e", 0.3576, 0.125, 0.125], ["Te", "32h", 0.1172, 0.368, 0.2115]], "relaxed_in": "r²SCAN+rVV10", "starting_structure": "a calculated one from the Alexandria database"}, "ground_state": {"method": "r²SCAN+rVV10", "program": "dft", "energy_above_hull_meV_per_atom": 38, "band_gap_eV": 0.55, "band_gap_with_spin_orbit_eV": 0.51, "magnetic_order": "none"}, "run_times": {"this_property": ["HSE06 single point with band energies (24 atoms, 25 k-points, bands at 9 k-points): 2.1 min on 32 vCPUs (Intel Xeon).", "HSE06 single point with band energies (24 atoms, 9 k-points, bands at 3 k-points): 46 s on 16 vCPUs (Intel Xeon).", "HSE06+SOC single point with band energies (24 atoms, 9 k-points, bands at 3 k-points): 7.1 min on 32 vCPUs (Intel Xeon).", "Together these used 5.1 vCPU-hours."]}}